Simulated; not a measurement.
{"formula": "SnTa3S6", "space_group": "P6_3/mcm", "property": "electron–phonon coupling and superconductivity", "method": {"name": "Harmonic phonons and their coupling to the electrons by linear response in PBEsol, with spin–orbit coupling, and then the isotropic Eliashberg equations, with an assumed μ* of 0.13, the conventional value (arXiv:cond-mat/9604124), which we take at the phonons' root mean square energy", "program": "dft", "known_error": "In our tests on 11 heavy superconductors it gave 0.4 to 3.4 times the measured transition temperatures, and typically 0.8 times."}, "notes": ["The mesh of phonons stands for a supercell 11 Å wide. The electrons' smearing of 0.4 eV, with which the phonons were calculated, can hide a weak charge-density wave. For the sums over the Fermi surface, the phonons and their coupling were interpolated onto a much denser mesh.", "With an eighth of the points on the mesh for the Fermi surface, λ comes out within 1%. The full mesh's density of states is within 3% of the converged one. The phonons' own mesh wasn't refined. At q = (0, 0, 0.5) and q = (0.5, 0, 0.5) in the reciprocal axes of the cell that is given, where a distortion would double the primitive cell, the phonons are merely interpolated, so an instability there could be missed.", "A transition temperature of zero means that none was found down to 0.1 K.", "It's in PBEsol since we don't run r²SCAN's linear response with spin–orbit coupling."], "caution": "Some of these results are doubtful; see the notes after them.", "structure": {"cell": {"a": 5.791, "c": 14.584}, "sites": [["Sn", "2b", 0, 0, 0], ["Ta", "2a", 0, 0, 0.25], ["Ta", "4c", "1/3", "2/3", 0.25], ["S", "12k", 0.3351, 0, 0.1436]], "relaxed_in": "r²SCAN", "starting_structure": "a calculated one from the Materials Project"}, "values": {"electron_phonon_coupling_lambda": 0.27, "lambda_by_the_element_that_moves": {"Sn": 0.03, "Ta": 0.16, "S": 0.08}, "three_lowest_branches_share_of_lambda_percent": 2, "most_strongly_coupled_share_of_the_zone_that_gives_half_of_lambda_percent": 31, "superconducting_temperature_K": 0.0, "superconducting_temperature_at_other_mu_star_K": {"0.10": 0, "0.16": 0}, "superconducting_temperature_anisotropic_K": 0.0, "sommerfeld_coefficient_with_phonon_enhancement_mJ_per_K2_per_mol_of_formula_units": 7.8, "states_of_both_spins_at_fermi_level_per_eV_per_atom": 0.26, "plasma_energy_eV": 2.3, "root_mean_square_fermi_speed_1e6_m_per_s": 0.41, "coupling_weighted_logarithmic_mean_phonon_energy_meV": 17, "coupling_weighted_root_mean_square_phonon_energy_meV": 23, "lambda_times_mean_square_phonon_energy_meV2": 140, "phonon_energy_below_which_half_of_lambda_lies_meV": 16, "highest_phonon_energy_meV": 47}, "ground_state": {"method": "r²SCAN", "program": "dft", "energy_above_hull_meV_per_atom": 0, "magnetic_order": "none"}, "notes_on_the_results": {"notes": ["The values aren't for the structure given, but for the one to which it relaxes again in PBEsol without spin–orbit coupling, where its volume is 2.8% smaller."]}, "run_times": {"this_property": ["PBEsol single point, 2 runs (20 atoms): 8 s (32 k-points) and 19 s (324 k-points) on 4 vCPUs (AMD EPYC).", "PBEsol relaxation (20 atoms, 147 k-points, 6 steps): 10 s on 16 vCPUs (AMD EPYC).", "PBEsol+SOC DFPT electron–phonon coupling with its ground state, Boltzmann resistivity and Eliashberg equations (20 atoms, 108 k-points, 4-point q-mesh, 2,048-point fine k- and q-mesh): 91 min on 60 vCPUs (Intel Xeon).", "Together these used 91 vCPU-hours."]}}